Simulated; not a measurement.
{"formula": "VNi8B2", "space_group": "C2/m", "property": "Bader charges", "method": {"name": "r²SCAN, with Bader's analysis of the density", "program": "our DFT code", "known_error": "In our tests on over 100 crystals, our DFT code's and VASP's mean charges of an element differed by 0.01 e in the median, and by about 0.3 e at most, in perchlorates, where our DFT code's match a calculation with all the electrons."}, "notes": ["Sites are numbered by element in the order of the structure's list, and are given only where an element's atoms differ by 0.05 e or more.", "A Bader charge is not an oxidation state: in a salt it's usually smaller, and in an alloy it also counts how the atoms share the space.", "Our own script averages the atoms' charges, and gives any maximum of the density on a bond between two like atoms of a non-metal or metalloid to those atoms.", "Electrons between the atoms, as in an electride, count as an atom's unless the density has a maximum there."], "structure": {"cell": {"a": 6.357, "b": 9.31, "c": 3.794, "beta": 104.31}, "sites": [["V", "2a", 0, 0, 0], ["Ni", "4g", 0, 0.2507, 0], ["Ni", "4i", 0.388, 0, 0.1972], ["Ni", "8j", 0.196, 0.1304, 0.5843], ["B", "4h", 0, 0.3191, 0.5]], "relaxed_in": "r²SCAN", "starting_structure": "a calculated one from the Alexandria database"}, "values": {"mean_charges_e": {"V": 1.12, "Ni": -0.08, "B": -0.25}, "charges_of_unlike_sites_e": {"Ni1": -0.05, "Ni2": -0.05, "Ni3": -0.1}, "mean_basin_volumes_Å3": {"V": 9.2, "Ni": 10.7, "B": 7.1}}, "ground_state": {"method": "r²SCAN", "program": "our DFT code", "energy_above_hull_meV_per_atom": 85, "magnetic_order": "none"}, "run_times": {"this_property": ["Our DFT code, r²SCAN single point with Bader charges (11 atoms, 896 k-points): 29 s on 16 vCPUs (AMD EPYC)."]}}